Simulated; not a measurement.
{"formula": "CaPt5Si3", "space_group": "Cmcm", "property": "relaxed structure and formation energy", "method": {"name": "r²SCAN", "program": "our DFT code", "known_error": "On alloys and other crystals with few anions or none in our tests, it missed measured formation enthalpies by 0.05 eV per atom and volumes by 1.5% on average. Its competing phases and elements may have used any of our builds. Put on one zero, their energies agreed within 0.13 meV per atom in nine of ten, but about one magnetic run in fifty ended in another state."}, "notes": ["A learned potential took the relaxation's first steps, and DFT finished it. No distortion of lower symmetry was looked for, except any that an order of spins or orbitals brings, so the crystal may be unstable against one.", "The values with spin–orbit coupling rest on a further run, with no atom moved. All the others leave it out. In our tests on six compounds, our DFT code and VASP differed by 0.01 eV per atom on average in the coupling's effect on the formation energy.", "The hull is built from a list of measured and predicted phases of these elements, in the same method. Most of those were relaxed by a learned potential and then loosely by DFT, which in a few left the potential's cell as it was.", "In our tests the cohesive energies of 22 transition metals missed by 0.4 eV per atom on average, and a compound carries its elements' errors in proportion.", "The states at the Fermi level are averaged over about 0.1 eV.", "A label such as Pt1 counts that element's sites, in the structure's order.", "The formation energy is relative to fcc Ca, fcc Pt and diamond Si.", "Our list of phases has no other structure of this formula, so none was compared."], "values": {"formation_energy_eV_per_atom": -0.849, "energy_above_hull_meV_per_atom": 81, "cohesive_energy_eV_per_atom": 5.79, "band_gap_eV": 0.0, "states_at_fermi_level_per_eV_per_atom": 0.32, "unenhanced_sommerfeld_coefficient_mJ_per_K2_per_mol_of_atoms": 0.76, "density_g_per_cm3": 11.84, "volume_Å3_per_atom": 17.14, "magnetic_order": "none", "formation_energy_with_spin_orbit_eV_per_atom": -0.821, "band_gap_with_spin_orbit_eV": 0.0, "states_at_fermi_level_with_spin_orbit_per_eV_per_atom": 0.33, "dimensions_of_bonding": 3, "is_polar": false, "nearest_neighbours_Å": {"Pt–Si": 2.27, "Ca–Si": 3.33}, "neighbours": {"Ca": "7 Si (4 at 3.33, 1 at 3.34 and 2 at 3.49 Å), 12 Pt at 3.40 to 3.93 Å and 2 Ca at 3.92 Å", "Pt1": "4 Si at 2.47 Å, 6 Pt (4 at 2.75 and 2 at 2.78 Å) and 2 Ca at 3.69 Å [2 more Si at 3.48 Å]", "Pt2": "4 Si (1 at 2.27, 1 at 2.45 and 2 at 2.74 Å), 5 Pt (1 at 2.78, 2 at 2.89 and 2 at 2.98 Å) and 2 Ca at 3.40 Å", "Pt3": "4 Si (1 at 2.44, 1 at 2.47 and 2 at 2.50 Å), 5 Pt (1 at 2.67, 2 at 2.75 and 2 at 2.89 Å) and 2 Ca at 3.46 Å", "Si1": "6 Pt (2 at 2.45 and 4 at 2.50 Å) and 3 Ca (1 at 3.34 and 2 at 3.49 Å) [2 more Pt at 3.48 Å]", "Si2": "7 Pt at 2.27 to 2.74 Å, 1 Si at 3.02 Å and 2 Ca at 3.33 Å"}, "lowest_mixture_of_other_formulas": [{"formula": "Ca3Pt23Si11", "space_group": "Fm-3m", "share_of_atoms": 0.685, "formation_energy_eV_per_atom": -0.909, "structure_is_by_analogy": true}, {"formula": "CaPt2Si2", "space_group": "P4/nmm", "share_of_atoms": 0.278, "formation_energy_eV_per_atom": -1.013, "structure_is_by_analogy": true}, {"formula": "PtSi", "space_group": "Pnma", "share_of_atoms": 0.037, "formation_energy_eV_per_atom": -0.69, "structure_is_from": "the Materials Project"}], "energy_above_that_mixture_meV_per_atom": 81}, "structure": {"cell": {"a": 3.916, "b": 12.455, "c": 12.648}, "sites": [["Ca", "4c", 0, 0.1521, 0.25], ["Pt", "4a", 0, 0, 0], ["Pt", "8f", 0, 0.208, 0.5786], ["Pt", "8f", 0, 0.449, 0.1446], ["Si", "4c", 0, 0.8839, 0.25], ["Si", "8f", 0, 0.386, 0.5407]], "relaxed_in": "r²SCAN", "before_relaxation": {"source": "a calculated one from the Alexandria database", "space_group": "Cmcm", "cell": {"a": 3.94, "b": 12.553, "c": 12.743}, "sites": [["Ca", "4c", 0, 0.1522, 0.25], ["Pt", "4a", 0, 0, 0], ["Pt", "8f", 0, 0.2079, 0.5788], ["Pt", "8f", 0, 0.4494, 0.1449], ["Si", "4c", 0, 0.8851, 0.25], ["Si", "8f", 0, 0.3857, 0.5405]]}}, "notes_on_the_results": {"notes": ["No lower state came from starting with parallel spins."]}, "run_times": {"relaxation_and_ground_state": ["The learned potential PET-MAD, first guess at the structure, which DFT may not use (18 atoms): 12 s on 4 vCPUs (AMD EPYC).", "Our DFT code, r²SCAN single point, 2 runs (18 atoms): 27 s (96 k-points, light settings) and 35 s (40 k-points, spin-polarised) on 4 vCPUs (Intel Xeon).", "Our DFT code, r²SCAN single point, 3 runs (18 atoms): from 8 s (324 k-points) to 24 s (96 k-points, spin-polarised, light settings) on 16 vCPUs, summing to 50 s.", "Our DFT code, r²SCAN relaxation (18 atoms, 180 k-points, 7 steps): 20 s on 16 vCPUs (Intel Xeon).", "Our DFT code, r²SCAN single point with band energies (18 atoms, 180 k-points, bands at 147 k-points): 25 s on 16 vCPUs (Intel Xeon).", "Our DFT code, r²SCAN single point with density of states (18 atoms, 96 k-points, 768-point k-mesh for the density of states): 37 s on 16 vCPUs (Intel Xeon).", "Our DFT code, r²SCAN+SOC single point with density of states (18 atoms, 96 k-points, 768-point k-mesh for the density of states): 71 s on 16 vCPUs (Intel Xeon).", "Together these used 59 vCPU-minutes."]}}